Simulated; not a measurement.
{"formula": "Rb2PaUS6", "space_group": "Fm-3m", "property": "magnetic ground state among collinear orders", "method": {"name": "r²SCAN+rVV10", "program": "dft", "known_error": "On compounds of Ce, Yb and the actinides in our tests, it told rightly whether a magnet has a net moment or is an antiferromagnet in 29 of 41, and gave moments to 30 of 43 that have no magnetic order. Its competing phases and elements may have used any of our builds. Put on one zero, their energies agreed within 0.13 meV per atom in nine of ten, but about one magnetic run in fifty ended in another state."}, "notes": ["The moments are spins alone, and a site's is that within a sphere whose radius is about 0.4 of its atom's shortest bond.", "The values with spin–orbit coupling rest on a further run, with no atom moved and the spins started along c. All the others leave it out. A small change in an actinide's spin doesn't show that the coupling matters little.", "Few compounds of Pa have been made, so a missing competing phase is likelier than usual.", "A partly filled 5f shell has several states in r²SCAN, and a calculation can end in one that is up to 0.1 eV per atom above the lowest, with another gap and another ranking of the magnetic orders.", "The moments on uranium are the spins alone, without the orbital moment, which opposes the spin and is usually as large or larger. The real moments on uranium, and their order, may be quite different, or they may vanish.", "r²SCAN puts the filled 5f levels of uranium too high and the empty ones too low, so the real gap may be much wider than r²SCAN's.", "With spin–orbit coupling a gap in r²SCAN+rVV10 is usually too narrow, so it needn't be nearer the real one than the gap without."], "caution": "Some of these results are doubtful; see the notes after them.", "structure": {"cell": {"a": 10.424}, "sites": [["Rb", "8c", 0.25, 0.25, 0.25], ["Pa", "4a", 0, 0, 0], ["U", "4b", 0.5, 0.5, 0.5], ["S", "24e", 0.251, 0, 0]], "relaxed_in": "r²SCAN+rVV10", "starting_structure": "a calculated one from the Alexandria database"}, "values": {"magnetic_order": "antiferromagnetic", "kind_of_order_is_decided_in_this_method": true, "net_moment_μB_per_formula_unit": 0.0, "site_moments_μB": {"U": [1.16, -1.16], "S": [0.03, -0.03]}, "with_spin_orbit": {"sizes_of_spin_moments_μB": {"U": 1.07}}, "without_it_on_the_same_k_points": {"sizes_of_spin_moments_μB": {"U": 1.17}}, "list_of_orders": [{"order": "the ground state's order (spins opposed in half of the U–U pairs at 7.37 Å)", "energy_meV_per_magnetic_atom": -2.7}, {"order": "spins opposed in 2/3 of the U–U pairs at 7.37 Å", "energy_meV_per_magnetic_atom": -0.4}, {"order": "parallel spins", "energy_meV_per_magnetic_atom": 0}, {"order": "no moments", "energy_meV_per_magnetic_atom": 787}]}, "ground_state": {"method": "r²SCAN+rVV10", "program": "dft", "energy_above_hull_meV_per_atom": 1}, "notes_on_the_results": {"notes": ["By their coarse meshes of k-points, the list's energies can be several meV off.", "Spins are opposed in half of the U–U pairs at 7.37 Å and in all at 10.42 Å. The spins form alternating (111) layers, 6.0 Å apart. With its spins parallel, the net moment is 1.00 μB per formula unit, which counts the spin outside the spheres too.", "This is the lowest state found from four collinear starts. The list's distances and energies, per U, are from rougher runs with fewer k-points, on the structure relaxed from parallel spins. With the full k-points, and relaxed only where that promised a gain, this state lies 2.3 meV per U below parallel spins. Relaxing this order promised next to no gain, so its structure is the one to which the parallel start relaxed. In the list, the state at +787 is a metal."]}}